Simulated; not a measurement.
{"formula": "Fe5O3F7", "space_group": "C2", "property": "Bader charges", "method": {"name": "r²SCAN+U (U = 2.5 eV on Fe), with Bader's analysis of the density", "program": "our DFT code", "known_error": "In our tests on over 100 crystals, our DFT code's and VASP's mean charges of an element differed by 0.01 e in the median, and by about 0.3 e at most, in perchlorates, where our DFT code's match a calculation with all the electrons."}, "notes": ["Sites are numbered by element in the order of the structure's list, and are given only where an element's atoms differ by 0.05 e or more.", "A Bader charge is not an oxidation state: in a salt it's usually smaller, and in an alloy it also counts how the atoms share the space.", "Our own script averages the atoms' charges, and gives any maximum of the density on a bond between two like atoms of a non-metal or metalloid to those atoms.", "The remaining notes are on the crystal's structure and ground state.", "In our tests on five chlorides and bromides, the gap in r²SCAN with a U was up to 1.5 eV too narrow. We have tested no fluoride, whose gap may be several eV too narrow.", "r²SCAN+U can choose the wrong magnetic order, or give one to a crystal that really has none."], "structure": {"cell": {"a": 6.581, "b": 6.721, "c": 15.565, "beta": 89.79}, "sites": [["Fe", "2a", 0, 0, 0], ["Fe", "2b", 0, 0.4727, 0.5], ["Fe", "4c", 0.0014, 0.0224, 0.3942], ["Fe", "4c", 0.0263, 0.4905, 0.6931], ["Fe", "4c", 0.0287, 0.5003, 0.8989], ["Fe", "4c", 0.0214, 0.9971, 0.1997], ["O", "4c", -0.0017, 0.3115, 0.4003], ["O", "4c", 0.1791, 0.9986, 0.0979], ["O", "4c", 0.1964, 0.999, 0.2931], ["F", "2a", 0, 0.2941, 0], ["F", "2a", 0, 0.7055, 0], ["F", "4c", 0.0035, 0.7021, 0.599], ["F", "4c", 0.007, 0.2965, 0.7955], ["F", "4c", 0.0087, 0.7006, 0.7941], ["F", "4c", 0.2029, 0.0079, 0.5009], ["F", "4c", 0.2115, 0.9996, 0.9007], ["F", "4c", 0.2155, 0.0023, 0.7124]], "relaxed_in": "r²SCAN+U (U = 2.5 eV on Fe)", "starting_structure": "a calculated one from the Materials Project"}, "values": {"mean_charges_e": {"Fe": 1.84, "O": -1.21, "F": -0.79}, "charges_of_unlike_sites_e": {"Fe1": 2.04, "Fe2": 2.0, "Fe3": 1.58, "Fe4": 1.99, "Fe5": 1.58, "Fe6": 1.99, "O1": -1.22, "O2": -1.24, "O3": -1.18}, "mean_basin_volumes_Å3": {"Fe": 8.5, "O": 13.6, "F": 12.7}}, "ground_state": {"method": "r²SCAN+U", "program": "our DFT code", "energy_above_hull_meV_per_atom": 35, "magnetic_order": "ferrimagnetic"}, "run_times": {"this_property": ["Our DFT code, r²SCAN+U single point with Bader charges (30 atoms, 120 k-points, spin-polarised): 3.8 min on 16 vCPUs (Intel Xeon)."]}}